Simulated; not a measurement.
{"formula": "HoPO4", "space_group": "I4_1/amd", "property": "the optical frequencies, with the atoms that move in each", "method": {"name": "lattice dynamics at Γ, starting from the crystal as relaxed in revTPSS", "program": "VASP 6.6.1", "run_in": "revTPSS", "as_run": ["VASP calculated the vibrations at Γ from displacements in revTPSS, for the relaxed crystal."], "in_general": "The harmonic frequencies at the zone centre of the primitive cell are calculated in the ground state's own method and magnetic order, for a metal or an insulator. They leave out the longitudinal shift, anharmonicity and the rest of the zone, so they can't show that a crystal is stable. Against 15 or more crystals' measurements, r²SCAN's and HSE06's highest frequency was typically 2 or 3% off, more if soft. Our DFT code gives the force constants, or VASP the forces on displaced atoms, from which our own scripts take them. The scripts impose the crystal's symmetry and the acoustic sum rule, and find the modes.", "caveats": ["Our PAW files hold the 4f electrons of Ho in the core, as those of a trivalent ion, so its 4f moments and levels are left out unless a method treats that shell by name."]}, "notes": ["VASP calculated the vibrations at Γ from displacements in revTPSS, for the relaxed crystal."], "structure": {"origin_choice": 2, "cell": {"a": 6.894, "c": 5.999}, "sites": [["Ho", "4a", 0, 0.75, 0.125], ["P", "4b", 0, 0.25, 0.375], ["O", "16h", 0, 0.0745, 0.2139]], "relaxed_in": "revTPSS", "starting_structure": "a measured one from the Crystallography Open Database"}, "values": {"lowest_optical_vibration_at_Γ_in_cm⁻¹": 112, "highest_vibration_at_Γ_without_the_longitudinal_shift_in_cm⁻¹": 1039}, "notes_on_the_results": {"notes": ["Optical vibrations at Γ in cm⁻¹, each with the element that has the largest share of its kinetic energy: 112 (100% O), 128 (×2, 74% Ho), 139 (94% Ho), 180 (×2, 72% O), 193 (×2, 49% O), 228 (100% O), 264 (55% O), 290 (×2, 74% O), 299 (66% O), 313 (100% O), 330 (×2, 96% O), 398 (100% O), 469 (100% O), 496 (×2, 72% O), 540 (100% O), 553 (×2, 79% O), 608 (66% O), 630 (70% O), 959 (100% O), 970 (×2, 59% O), 973 (100% O), 999 (×2, 59% O), 1039 (55% O), 1039 (60% O). In a polar crystal these are the transverse frequencies.", "Each element's frequency in cm⁻¹, if one of its atoms moved in every primitive cell, all in step, with the other atoms held, as a root mean square over sites and directions: Ho 151, P 718 and O 581. The root mean square of all the frequencies at Γ, with the three acoustic ones as zero, is 561 cm⁻¹."]}, "run_times": {"this_calculation": ["VASP, revTPSS forces in one displaced cell for Γ phonons, 8 runs (12 atoms, 4×4×4 k-mesh): 56 s to 1.9 min each on 16 vCPUs (AMD EPYC), summing to 11 min."]}}